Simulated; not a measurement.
{"formula": "KMn5Br12", "space_group": "C2/m", "property": "electric field gradients and quadrupole couplings", "method": {"name": "r²SCAN+U+rVV10 (U = 1.7 eV on Mn)", "program": "dft", "known_error": "In our tests on 74 crystals, none a known magnet or with a U, 83 quadrupole couplings lay typically 10% from the measured ones, but small ones can be far off, and in four salts with nearly degenerate d orbitals Fe's Mössbauer splittings were mostly 1.6 to 3 times too large."}, "notes": ["The gradients are for atoms at rest. Vzz is the tensor's principal value of largest size. A coupling is the size of eQVzz/h, for the isotope's tabulated quadrupole moment Q (Stone, IAEA, INDC(NDS)-0833, 2021). A site's number counts its element's sites in the structure's order.", "The gradients are those of the magnetic state, whose order, uneven filling of the orbitals or slight distortion can give a site a gradient or an asymmetry that the structure's symmetry forbids. Where it makes a site's atoms differ, the largest is given. An NQR line leaves out the hyperfine field of that order, which would split it.", "The remaining notes are on the crystal's structure and ground state.", "r²SCAN+U+rVV10 can choose the wrong magnetic order, or give one to a crystal that really has none."], "caution": "Some of these results are doubtful; see the notes after them.", "values": {"sites": {"K": {"Vzz_1e21_V_per_m2": 0.37, "asymmetry": 0.06, "isotope": "39K", "quadrupole_coupling_size_MHz": 0.54, "highest_NQR_line_MHz": 0.27}, "Mn1": {"Vzz_1e21_V_per_m2": 0.88, "asymmetry": 0.51, "isotope": "55Mn", "quadrupole_coupling_size_MHz": 7.03, "highest_NQR_line_MHz": 2.02}, "Mn2": {"Vzz_1e21_V_per_m2": -0.71, "asymmetry": 0.06, "isotope": "55Mn", "quadrupole_coupling_size_MHz": 5.67, "highest_NQR_line_MHz": 1.7}, "Mn3": {"Vzz_1e21_V_per_m2": 0.78, "asymmetry": 0.38, "isotope": "55Mn", "quadrupole_coupling_size_MHz": 6.19, "highest_NQR_line_MHz": 1.81}, "Br1": {"Vzz_1e21_V_per_m2": -4.52, "asymmetry": 0.01, "Vzz_axis": "at 58° to its shortest bond (to Mn)", "isotope": "79Br", "quadrupole_coupling_size_MHz": 33.7, "highest_NQR_line_MHz": 16.9}, "Br2": {"Vzz_1e21_V_per_m2": 22.1, "asymmetry": 0.6, "Vzz_axis": "along b", "isotope": "79Br", "quadrupole_coupling_size_MHz": 165, "highest_NQR_line_MHz": 87.6}, "Br3": {"Vzz_1e21_V_per_m2": -6.12, "asymmetry": 0.02, "Vzz_axis": "at 58° to its shortest bond (to Mn)", "isotope": "79Br", "quadrupole_coupling_size_MHz": 45.7, "highest_NQR_line_MHz": 22.9}, "Br4": {"Vzz_1e21_V_per_m2": 21.7, "asymmetry": 0.63, "Vzz_axis": "at 41° to its shortest bond (to Mn)", "isotope": "79Br", "quadrupole_coupling_size_MHz": 162, "highest_NQR_line_MHz": 86.1}}}, "structure": {"cell": {"a": 6.825, "b": 11.814, "c": 12.773, "beta": 100.31}, "sites": [["K", "2a", 0, 0, 0], ["Mn", "2d", 0, 0.5, 0.5], ["Mn", "4g", 0, 0.3333, 0], ["Mn", "4h", 0, 0.166, 0.5], ["Br", "4i", 0.1256, 0, 0.3799], ["Br", "4i", 0.3508, 0, 0.873], ["Br", "8j", 0.1279, 0.3337, 0.3831], ["Br", "8j", 0.2388, 0.1967, 0.1272]], "relaxed_in": "r²SCAN+U+rVV10 (U = 1.7 eV on Mn)", "starting_structure": "a calculated one from the Alexandria database"}, "ground_state": {"method": "r²SCAN+U+rVV10", "program": "dft", "energy_above_hull_meV_per_atom": 49, "magnetic_order": "ferromagnetic", "kind_of_order_is_decided_in_this_method": false}, "notes_on_the_results": {"notes": ["By Löwdin's projections, Br2's p orbital along the axis of Vzz holds 1.72 electrons, and the two across it 1.90 each on average; Br3's p orbital along the axis of Vzz holds 1.88 electrons, and the two across it 1.85 each on average; Br4's p orbital along the axis of Vzz holds 1.72 electrons, and the two across it 1.90 each on average. These counts move charge from anions to cations, so they compare only between sites with like neighbours, and to about 0.03 electron. In our tests an imbalance of under 0.2 electron followed the gradient poorly.", "At K, Mn1, Mn2 and Mn3, a coarser mesh of k-points may change the gradient by up to a quarter, or by 0.04 × 10²¹ V/m² where it is small.", "The remaining notes are on the crystal's structure and ground state.", "The magnetic order is undecided, since the lowest states are too close to rank with confidence.", "The electrons with a U may settle in several states, and this is the lowest that a search found in this cell.", "The ground state's Fermi level lies about 0.1 eV below a gap of about 3.3 eV, with 1 hole between them for every 18 atoms.", "The crystal comes out as a metal with its U, which suits insulators: a U favours moments, and an order of charges or orbitals that would open a gap can be missed."]}, "run_times": {"this_property": ["r²SCAN+U+rVV10 single point with electric field gradients, 2 runs (18 atoms, spin-polarised): 71 s (192 k-points) and 3.7 min (384 k-points) on 16 vCPUs.", "r²SCAN+U+rVV10 single point (18 atoms, 192 k-points, spin-polarised): 98 s on 16 vCPUs (AMD EPYC).", "Together these used 1.7 vCPU-hours."]}}